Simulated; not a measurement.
{"formula": "Ba2BiIrO6", "space_group": "P-1", "property": "magnetic ordering temperature, exchange couplings and magnons", "method": {"name": "r²SCAN fit to collinear orders' energies, with a classical Monte Carlo", "program": "The DFT code and UppASD 6.0.2", "known_error": "On insulators in our tests, it came within a quarter of the measured ordering temperature for 8 of 17, and was mostly too high."}, "notes": ["The couplings are from the energies of collinear orders, with the relaxed crystal held. 26 runs were made, in cells of up to 40 atoms. The k-meshes have 32 to 75 points.", "The magnons are from linear spin-wave theory without anisotropy.", "The Curie–Weiss temperature is much rougher than an ordering temperature, and can have the wrong sign where couplings compete.", "A coupling's neighbours are the number of such pairs that an atom of its first site has, on average.", "With the same couplings, quantum spins S would have mean-field and Curie–Weiss temperatures (S + 1)/S times as large as these classical ones.", "The values leave out spin–orbit coupling.", "The remaining notes are on the crystal's structure and ground state.", "The crystal's structure is within 0.1 Å of space group R-3.", "The ground state's two gaps alone don't show whether spin–orbit coupling has inverted the bands.", "The magnetic orders were compared without spin–orbit coupling, which is strong on Ir, and can change which is lowest.", "r²SCAN can choose the wrong magnetic order, or give one to a crystal that really has none."], "caution": "Some of these results are doubtful; see the notes after them.", "structure": {"cell": {"a": 5.953, "b": 5.959, "c": 5.962, "alpha": 60.95, "beta": 60.95, "gamma": 60.96}, "sites": [["Ba", "2i", 0.2514, 0.2514, 0.2515], ["Bi", "1a", 0, 0, 0], ["Ir", "1h", 0.5, 0.5, 0.5], ["O", "2i", 0.2287, 0.3105, 0.7302], ["O", "2i", 0.2651, 0.7761, 0.687], ["O", "2i", 0.3132, 0.7272, 0.2241]], "relaxed_in": "r²SCAN", "starting_structure": "a calculated one from the Materials Project"}, "values": {"neel_temperature_K": 46, "mean_field_temperature_K": 66, "curie_weiss_temperature_K": 44, "model_keeps_the_order": true, "magnon_bandwidth_meV": 29, "fastest_magnon_speed_km_per_s": 5.8, "slowest_magnon_speed_km_per_s": 1.9, "mean_spins_with_what_they_induce_μB": {"Ir": 2.0}, "chief_couplings": [{"pair": "Ir–Ir", "distance_Å": 5.96, "neighbours": 4, "spins": "parallel", "J_meV": 3.31}, {"pair": "Ir–Ir", "distance_Å": 5.96, "neighbours": 2, "spins": "opposed", "J_meV": 1.59}, {"pair": "Ir–Ir", "distance_Å": 6.04, "neighbours": 2, "spins": "opposed", "J_meV": 0.78}, {"pair": "Ir–Ir", "distance_Å": 6.04, "neighbours": 2, "spins": "parallel", "J_meV": 0.52}, {"pair": "Ir–Ir", "distance_Å": 8.49, "neighbours": 2, "spins": "opposed", "J_meV": -1.55}, {"pair": "Ir–Ir", "distance_Å": 8.49, "neighbours": 4, "spins": "opposed", "J_meV": -1.1}]}, "ground_state": {"method": "r²SCAN", "program": "dft", "energy_above_hull_meV_per_atom": 20, "magnetic_order": "antiferromagnetic"}, "notes_on_the_results": {"notes": ["They are fitted to E = −Σ J e·e over pairs of unit vectors, so a positive J favours parallel spins. There are 9 couplings, out to 8.5 Å, which take in those of longer bonds. Of the couplings, 1 is too small to tell from none, and taken as none. The fit misses the energies by 0.61 meV per spin, where those energies span 17 meV per spin. So large a misfit could hide weak couplings that matter, so the results are rough.", "All of one atom's couplings add up to: Ir +17.0 meV. In such a sum each counts as positive where it favours this order. In the model, parallel spins lie 2.8 meV per spin above this order, with the structure held.", "In the model this order is stable against every small turn, so no spiral, canting or other order lies lower.", "The remaining notes are on the crystal's structure and ground state.", "Without a U, the gap in r²SCAN of a compound with moments on an open d shell can be several times too narrow."]}, "run_times": {"this_property": ["r²SCAN single point, 26 runs (spin-polarised): from 18 s (20 atoms, 64 k-points) to 79 s (40 atoms, 36 k-points) on 16 vCPUs (AMD EPYC), summing to 17 min.", "UppASD, classical Heisenberg Monte Carlo temperature scan with the model's ground state and spin waves (2 spins and 16 couplings per cell, supercells of some thousands of spins): 17 s on 16 vCPUs (AMD EPYC).", "Together these used 4.7 vCPU-hours."]}}